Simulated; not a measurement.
{"formula": "RbTiBr5", "space_group": "Imm2", "property": "effective masses", "method": {"name": "r²SCAN+rVV10 without spin–orbit coupling or phonons, as the bare bands' conductivity masses, averaged over each edge's carriers at 300 K", "program": "The DFT code and BoltzTraP2 26.3.1"}, "notes": ["A carrier's mass is the harmonic mean over directions.", "The distance to the next band is the least at one k-point, among the states within 0.1 eV of the edge.", "Values are capped at 50 mₑ. A heavier mass is only rough, and the interpolation's noise can make it far too light.", "Coordinates of k are in the reciprocal axes of the conventional cell.", "The remaining notes are on the crystal's structure and ground state.", "The gap of a halide in r²SCAN+rVV10 is typically 25 to 35% too narrow, by our tests."], "caution": "Some of these results are doubtful; see the notes after them.", "values": {"electron_mass_mₑ": 12, "electron_masses_by_direction_mₑ": {"along a": 4.6, "along c": 39, "along b": "over 50"}, "electron_density_of_states_mass_mₑ": 15, "effective_density_of_conduction_states_at_300_K_per_cm3": 1.5e+21, "conduction_bottom_at": "zone-boundary point k = (0.5, 0.5, 0.5)", "distance_to_the_next_conduction_band_eV": 0.02, "hole_mass_mₑ": 2.3, "hole_masses_by_direction_mₑ": {"along a": 1.4, "along b": 2.5, "along c": 6.5}, "hole_density_of_states_mass_mₑ": 2.7, "effective_density_of_valence_states_at_300_K_per_cm3": 1.1e+20, "valence_top_at": "Γ", "distance_to_the_next_valence_band_eV": 0.14}, "structure": {"cell": {"a": 8.399, "b": 10.602, "c": 6.405}, "sites": [["Rb", "2a", 0, 0, 0], ["Ti", "2b", 0, 0.5, 0.0091], ["Br", "2b", 0, 0.5, 0.6405], ["Br", "4c", 0.2043, 0, 0.5166], ["Br", "4d", 0, 0.2984, 0.1847]], "relaxed_in": "r²SCAN+rVV10", "starting_structure": "a calculated one from the Alexandria database"}, "ground_state": {"method": "r²SCAN+rVV10", "program": "dft", "energy_above_hull_meV_per_atom": 120, "magnetic_order": "none"}, "notes_on_the_results": {"notes": ["Electrons, whose edge lies at the zone-boundary point k = (0.5, 0.5, 0.5): 4.57 mₑ along a, 38.6 along c and 69 along b, with a harmonic mean of 11.6. Their density-of-states mass, with all bands and valleys, is 15.2 mₑ. At the edge's own wavevector, the next band lies 0.07 eV higher. Among the states within 0.1 eV of the edge, that vertical distance falls to about 0.02 eV."], "on_the_method": {"known_error": "We have no test on bands as narrow as its electrons', whose masses depend strongly on the functional, and whose real carriers often hop as small polarons, while in our tests the holes' masses of nine semiconductors were 13% off HSE06's."}}, "run_times": {"this_property": ["r²SCAN+rVV10 single point with band energies (7 atoms, 45 k-points, bands at 38 k-points): 27 s on 4 vCPUs (Intel Xeon).", "r²SCAN+rVV10 single point with band energies, 4 runs (7 atoms, 45 k-points): from 11 s (bands at 191 k-points) to 34 s (bands at 320 k-points) on 16 vCPUs (Intel Xeon), summing to 81 s.", "BoltzTraP2, band interpolation and Boltzmann transport (7 atoms, 6 bands, 424 irreducible k-points): 5 s on 4 vCPUs (AMD EPYC).", "Together these used 24 vCPU-minutes."]}}